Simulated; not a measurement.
{"formula": "Pd5Bi2Se2", "space_group": "C2/m", "property": "plasma frequency and Fermi velocity", "method": {"name": "r²SCAN", "program": "The DFT code and BoltzTraP2 26.3.1", "known_error": "In our tests on 28 metals, its plasma frequencies missed the measured ones by 13% in the median and were mostly too high, most of all in the magnets Fe and FeSn, at 1.7 and 2.6 times the measured."}, "notes": ["BoltzTraP2 interpolated the bands from 6202 irreducible k-points. The sums over the Fermi surface are at 300 K, without spin–orbit coupling. The plasma frequency is Drude's, unscreened. All electrons are taken to have one mean free path λ, which isn't calculated. Correlations that make electrons heavier are left out."], "structure": {"cell": {"a": 14.827, "b": 3.898, "c": 7.449, "beta": 109.92}, "sites": [["Pd", "2a", 0, 0, 0], ["Pd", "4i", 0.0589, 0, 0.3925], ["Pd", "4i", 0.4231, 0, 0.1709], ["Bi", "4i", 0.3659, 0, 0.7747], ["Se", "4i", 0.1515, 0, 0.7327]], "relaxed_in": "r²SCAN", "starting_structure": "a calculated one from the Alexandria database"}, "values": {"plasma_frequency_eV": 3.42, "rms_fermi_velocity_1e5_m_per_s": 5.12, "resistivity_times_mean_free_path_1e-16_ohm_m2": 22.7, "lowest_plasma_frequency_eV": 2.19, "highest_plasma_frequency_eV": 4.03, "resistivity_times_mean_free_path_along_best_axis_1e-16_ohm_m2": 17.8, "resistivity_times_mean_free_path_along_worst_axis_1e-16_ohm_m2": 48.9}, "ground_state": {"method": "r²SCAN", "program": "dft", "energy_above_hull_meV_per_atom": 82, "magnetic_order": "none"}, "notes_on_the_results": {"notes": ["The plasma frequency is 4.03 eV at 7° from a, 3.75 along b and 2.19 at 7° from the normal to the ab plane, with a root mean square of 3.42. On their own k-mesh, these sums have 0.38 states per eV and atom at the Fermi level.", "The resistivity times λ is 17.8 × 10⁻¹⁶ Ω m² along b, 18.0 at 11° from a and 48.9 at 11° from the normal to the ab plane, with a harmonic mean of 22.7."]}, "run_times": {"this_property": ["r²SCAN single point with band energies, 15 runs (9 atoms, 240 k-points): from 21 s (bands at 320 k-points) to 68 s (bands at 1,033 k-points) on 16 vCPUs (Intel Xeon), summing to 9.4 min.", "BoltzTraP2, band interpolation and Boltzmann transport, 4 runs (9 atoms, 6 bands): from 3 s (121 irreducible k-points) to 17 s (2,118 irreducible k-points) on 4 vCPUs (AMD EPYC), summing to 29 s.", "BoltzTraP2, band interpolation and Boltzmann transport (9 atoms, 6 bands, 6,202 irreducible k-points): 2.3 min on 32 vCPUs (AMD EPYC).", "Together these used 3.8 vCPU-hours."]}}